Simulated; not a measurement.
{"formula": "CaBi2B4O10", "space_group": "P-1", "property": "refractive index and optical absorption", "method": {"name": "r²SCAN by independent particles, moved to HSE06's gap, without excitons, local fields, phonons or spin–orbit coupling", "program": "dft", "known_error": "In our tests on 54 crystals with direct gaps over 1.2 eV, it missed the refractive index measured below the gap by 3% on average, while Abbe numbers were about a quarter too high, and absorption near the edge was often only half the measured."}, "notes": ["If p, d or f levels of Bi form a band edge, spin–orbit coupling mixes them, which can brighten a weak or forbidden transition, though not one that parity forbids, and can shrink the spread between polarisations.", "The onsets share the error of HSE06's gap. In our tests on 56 compounds of Tl, Pb or Bi, HSE06 without spin–orbit coupling missed the measured gap by 0.5 eV on average, and was usually too wide.", "Coordinates of k are in the reciprocal axes of the conventional cell.", "The remaining notes are on the crystal's structure and ground state.", "With spin–orbit coupling a gap in r²SCAN is usually too narrow, so it needn't be nearer the real one than the gap without."], "caution": "Some of these results are doubtful; see the notes after them.", "structure": {"cell": {"a": 6.651, "b": 6.867, "c": 9.566, "alpha": 93.68, "beta": 108.69, "gamma": 100.78}, "sites": [["Ca", "2i", 0.0331, 0.3754, 0.1727], ["Bi", "2i", 0.2613, 0.8694, 0.3286], ["Bi", "2i", 0.3059, 0.4689, 0.6002], ["B", "2i", 0.1473, 0.8826, 0.6331], ["B", "2i", 0.204, 0.1786, 0.8309], ["B", "2i", 0.3891, 0.6998, 0.0627], ["B", "2i", 0.4063, 0.2561, 0.1055], ["O", "2i", 0.0652, 0.3056, 0.7518], ["O", "2i", 0.0728, 0.6775, 0.6074], ["O", "2i", 0.1112, 0.9684, 0.7577], ["O", "2i", 0.1967, 0.6522, 0.0814], ["O", "2i", 0.2181, 0.1856, 0.989], ["O", "2i", 0.2453, 0.988, 0.5479], ["O", "2i", 0.3524, 0.6112, 0.4114], ["O", "2i", 0.3945, 0.6946, 0.918], ["O", "2i", 0.4044, 0.2911, 0.2456], ["O", "2i", 0.4214, 0.2443, 0.8199]], "relaxed_in": "r²SCAN", "starting_structure": "a guess, made by putting other elements into another crystal's structure, and relaxing or resizing it with learned potentials"}, "values": {"refractive_index_at_long_wavelengths": 1.91, "electronic_permittivity": 3.63, "refractive_index_at_589_nm": 1.94, "refractive_index_at_589_nm_by_polarisation": {"at 8° from b": 1.91, "at 45° from c": 1.95, "at 30° from a": 1.97}, "birefringence_at_long_wavelengths": 0.061, "birefringence_at_589_nm": 0.065, "abbe_number": 33, "onset_of_direct_absorption_at_1_per_μm_eV": 4.91, "onset_above_band_gap_eV": 0.03, "onset_of_direct_absorption_at_10_per_μm_eV": 5.03, "direct_absorption_at_589_nm_per_μm": 0, "efficiency_of_an_ideal_solar_cell_0.5_μm_thick_by_direct_absorption_percent": 0.0}, "ground_state": {"method": "r²SCAN", "program": "dft", "energy_above_hull_meV_per_atom": 0, "magnetic_order": "none"}, "notes_on_the_results": {"notes": ["Every transition is moved up by 0.78 eV, which makes the least direct gap 4.91 eV, as in HSE06. The band gap in HSE06 is 4.88 eV, and without phonons nothing is absorbed between the two.", "The transition across r²SCAN's least direct gap, at a point near k = (0.35, 0.27, −0.15), is weak: its Kane energy 2|p|²/m is 0.42 eV, as a mean over polarisations. The first transition at that point whose mean Kane energy is 1 eV or more lies 1.24 eV higher.", "Some polarisation reaches 1 per μm at 4.91 eV, and at 5.02 eV all of them do, a spread of 0.11 eV. The first polarisation lies at 14° from c and the last at 23° from a, 77° apart.", "Up to 12 eV, the mean ε₂, smoothed, has a peak of 4.6 at 7.0 eV.", "Spin–orbit coupling, which is left out, narrows the least direct gap by 0.61 eV, and may move the onsets by as much.", "The remaining notes are on the crystal's structure and ground state.", "Without spin–orbit coupling, a wide gap in r²SCAN of an oxide of Bi is typically within about 10% of the measured edge of absorption."]}, "run_times": {"this_property": ["HSE06 single point with band energies (34 atoms, 18 k-points, bands at 9 k-points): 53 s on 16 vCPUs (AMD EPYC).", "r²SCAN single point with independent-particle optics, 2 runs (34 atoms, 48 k-points): 21 s (1 k-point for the optics, 65 empty bands) and 8.4 min (102 empty bands) on 16 vCPUs (AMD EPYC).", "Together these used 2.6 vCPU-hours."]}}